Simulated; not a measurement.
{"formula": "Cd2(C4O4)(OH)2", "space_group": "Pbca", "property": "orbital make-up of the electronic states", "method": {"name": "r²SCAN+rVV10, with Löwdin's projections of the states", "program": "our DFT code", "known_error": "In our tests on 61 crystals, our DFT code and VASP agreed within 0.05 eV on a centre and 1 point on a share nine times in ten, but another choice of orbitals often changes a share by 10 to 60% of itself, and typically moves a centre by 0.1 eV, or by 0.3 for an early metal's d and 0.7 for a metal's p."}, "notes": ["Our DFT code projects the states on free atoms' orbitals, made orthogonal by Löwdin's method, and our own script averages over energy, so counts and shares are approximate.", "A shell's centre is the mean energy of the middle 80% of its filled states, over all its element's atoms, and its marks are the means around their 10% and 90% points. Its count includes its share of the bonds, so a formally empty shell has one too.", "What a shell has below the lowest energy that is counted, as in the 2s bands of N, O and F, is left out, so its count can be short.", "In our tests against measurement (in arXiv:1505.05245 and arXiv:2007.11150), r²SCAN put the d states of Zn and Cd 1.6 to 3.2 eV too high.", "Energies are from the valence-band top, and states are counted down to −12 eV, or −17 for Cd 4d. A shell may have gaps between its marks, so its centre is a mean and needn't be a level. Weight in a distant band can pull a mark far out, and the centre too.", "The shares of the highest filled and the lowest empty state are means over any states that are degenerate with them. Those within 0.3 eV can differ, since a flatter band nearby can outweigh that state.", "The remaining notes are on the crystal's structure and ground state.", "The gap of an oxide of Zn, Cd, In or tetravalent Sn in r²SCAN+rVV10 is often half the real one."], "caution": "Some of these results are doubtful; see the notes after them.", "values": {"filled_shells": {"Cd 4d": {"electrons_per_atom": 9.9, "centre_eV": -7.02, "lower_mark_eV": -8.0, "upper_mark_eV": -5.0}, "H 1s": {"electrons_per_atom": 0.3, "centre_eV": -6.68, "lower_mark_eV": -8.3, "upper_mark_eV": -4.4}, "C 2p": {"electrons_per_atom": 2.2, "centre_eV": -6.14, "lower_mark_eV": -9.8, "upper_mark_eV": -1.2}, "O 2p": {"electrons_per_atom": 4.9, "centre_eV": -4.29, "lower_mark_eV": -8.1, "upper_mark_eV": -1.2}}, "shares_within_0.3_eV_of_the_valence_band_top_percent": {"O 2p": 70, "C 2p": 23, "Cd 4d": 1, "the rest": 5}, "shares_within_0.3_eV_of_the_conduction_band_bottom_percent": {"H 1s": 7, "C 2p": 7, "O 2p": 6, "the rest": 80}, "shares_of_the_highest_filled_state_percent": {"O 2p": 70, "C 2p": 23, "Cd 4d": 2, "the rest": 4}, "shares_of_the_lowest_empty_state_percent": {"H 1s": 7, "O 2p": 5, "C 2p": 4, "the rest": 84}}, "structure": {"cell": {"a": 5.797, "b": 15.785, "c": 6.858}, "sites": [["Cd", "8c", 0.0314, 0.1913, 0.1005], ["H", "8c", 0.2037, 0.6795, 0.7291], ["C", "8c", 0.0853, 0.0492, 0.4326], ["C", "8c", 0.1325, 0.541, 0.9603], ["O", "8c", 0.152, 0.7317, 0.6674], ["O", "8c", 0.1891, 0.1092, 0.3503], ["O", "8c", 0.2084, 0.0898, 0.9087]], "relaxed_in": "r²SCAN+rVV10", "starting_structure": "a measured one from the Crystallography Open Database"}, "ground_state": {"method": "r²SCAN+rVV10", "program": "our DFT code", "energy_above_hull_meV_per_atom": 245, "magnetic_order": "none"}, "notes_on_the_results": {"notes": ["The rest of the states lies in shells that aren't named, such as most elements' outer s, or in no orbital, as between the atoms. At the conduction-band bottom it is so large that the named shells are a poor description. Most metals' empty p shells aren't projected on, so their neighbours' counts and shares take in part of that weight."]}, "run_times": {"this_property": ["Our DFT code, r²SCAN+rVV10 single point with density of states (56 atoms, 60 k-points, 320-point k-mesh for the density of states): 1.7 min on 16 vCPUs (AMD EPYC)."]}}